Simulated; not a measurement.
{"series": "Ions by the loss of H from MH(CO), in the gas", "what_changes": "the central atom, M", "about": "These values are gathered from the members' own records, and the series may have further members that aren't given here. A pair of members is compared in the methods that have both. The methods disagree on it if two put it in opposite orders, each by more than any stated margin, and it's otherwise too close to tell if one is within that margin. Signs are counted likewise. A percentage is null where the mean size is within the margin. Agreement between methods doesn't show that they're right.", "quantities": [{"quantity": "the threshold at 0 K of dissociative attachment, with the electron on what is lost, in eV", "methods_and_checks": ["A threshold is the least energy that an electron has to bring for the parts at rest, with no barrier or resonance calculated, and a negative one means that the step gives out energy. Single points in PySCF, in a triple-zeta basis with diffuse functions (quadruple zeta for CCSD(T)), on ωB97X-D3(BJ) structures, with a shared spin–orbit shift and, unless the value is vertical, zero-point energy. A member may never have been made. Each ion has the lowest form that any start reached. Other isomers weren't searched for, and may lie lower. Thresholds of attachment aren't checked against measurements."], "members": [{"member": "e⁻ + MoH(CO) → Mo(CO) + H⁻", "ωB97M-V": 2.17, "PBE0-D3(BJ)": 2.09, "r²SCAN-D4": 2.02, "B2GP-PLYP-D3(BJ)": 2.3, "CCSD(T)": 2.13}, {"member": "e⁻ + MnH(CO) → Mn(CO) + H⁻", "note": "Mn(CO) has its CO only loosely held, 4.1 Å from Mn at the nearest, with no true bond. In the reference determinant of CCSD(T), MnH(CO) is a mixture of spins (⟨S²⟩ is 6.69, against 6.00 for a pure quintet), which makes CCSD(T) and B2GP-PLYP-D3(BJ) less sure.", "ωB97M-V": 1.38, "PBE0-D3(BJ)": 2.02, "r²SCAN-D4": 2.47, "B2GP-PLYP-D3(BJ)": 1.37, "CCSD(T)": 1.32}, {"member": "e⁻ + FeH(CO) → Fe(CO) + H⁻", "note": "The methods disagree on the spin of Fe(CO): in CCSD(T) the triplet, at the anion's structure, is 0.06 eV below the relaxed quintet that is given, in electronic energy. The methods disagree on the spin of Fe(CO): the triplet is lower in ωB97M-V, by up to 0.18 eV. The relaxed Fe(CO) is taken as the quintet in every method. In the reference determinant of B2GP-PLYP-D3(BJ), FeH(CO) is a mixture of spins (⟨S²⟩ is 4.07, against 3.75 for a pure quartet), which makes B2GP-PLYP-D3(BJ) less sure.", "ωB97M-V": 2.51, "PBE0-D3(BJ)": 2.47, "r²SCAN-D4": 2.43, "B2GP-PLYP-D3(BJ)": 2.64, "CCSD(T)": 2.51}, {"member": "e⁻ + RuH(CO) → Ru(CO) + H⁻", "ωB97M-V": 2.03, "PBE0-D3(BJ)": 2.13, "r²SCAN-D4": 2.16, "B2GP-PLYP-D3(BJ)": 2.22, "CCSD(T)": 2.15}, {"member": "e⁻ + CoH(CO) → Co(CO) + H⁻", "note": "In ωB97M-V, Co(CO) is a mixture of spins (⟨S²⟩ is 0.99, against 0.75 for a pure doublet), and no energy is corrected for that.", "ωB97M-V": 2.3, "PBE0-D3(BJ)": 2.41, "r²SCAN-D4": 2.29, "B2GP-PLYP-D3(BJ)": 2.69, "CCSD(T)": 2.24}, {"member": "e⁻ + RhH(CO) → Rh(CO) + H⁻", "ωB97M-V": 1.88, "PBE0-D3(BJ)": 2.12, "r²SCAN-D4": 2.24, "B2GP-PLYP-D3(BJ)": 2.22, "CCSD(T)": 2.16}, {"member": "e⁻ + IrH(CO) → Ir(CO) + H⁻", "note": "The spin–orbit shift, which is only rough for a transition metal's ions, is 0.31 eV for this value.", "ωB97M-V": 1.87, "PBE0-D3(BJ)": 2.11, "r²SCAN-D4": 2.12, "B2GP-PLYP-D3(BJ)": 2.2, "CCSD(T)": 2.09}, {"member": "e⁻ + BH(CO) → B(CO) + H⁻", "ωB97M-V": 3.76, "PBE0-D3(BJ)": 3.73, "r²SCAN-D4": 3.53, "B2GP-PLYP-D3(BJ)": 3.89, "CCSD(T)": 3.63}], "agreement": {"margin": 0.05, "all methods": {"on_each_member's_sign": {"agree": 8, "disagree": 0}, "on_each_pair's_order": {"agree": 14, "disagree": 9, "too_close_to_tell": 5}}, "PBE0-D3(BJ) against ωB97M-V": {"on_each_member's_sign": {"agree": 8, "disagree": 0}, "on_each_pair's_order": {"agree": 22, "disagree": 0, "too_close_to_tell": 6}, "mean_difference": 0.148, "mean_absolute_difference_as_percent_of_the_mean_size": 8.3, "mean_absolute_difference_in_changes_between_members_as_percent_of_their_mean_size": 34.1}, "r²SCAN-D4 against ωB97M-V": {"on_each_member's_sign": {"agree": 8, "disagree": 0}, "on_each_pair's_order": {"agree": 15, "disagree": 9, "too_close_to_tell": 4}, "mean_difference": 0.17, "mean_absolute_difference_as_percent_of_the_mean_size": 12.8, "mean_absolute_difference_in_changes_between_members_as_percent_of_their_mean_size": 60.8}, "B2GP-PLYP-D3(BJ) against ωB97M-V": {"on_each_member's_sign": {"agree": 8, "disagree": 0}, "on_each_pair's_order": {"agree": 24, "disagree": 0, "too_close_to_tell": 4}, "mean_difference": 0.204, "mean_absolute_difference_as_percent_of_the_mean_size": 9.2, "mean_absolute_difference_in_changes_between_members_as_percent_of_their_mean_size": 21.2}, "CCSD(T) against ωB97M-V": {"on_each_member's_sign": {"agree": 8, "disagree": 0}, "on_each_pair's_order": {"agree": 23, "disagree": 0, "too_close_to_tell": 5}, "mean_difference": 0.0413, "mean_absolute_difference_as_percent_of_the_mean_size": 5.1, "mean_absolute_difference_in_changes_between_members_as_percent_of_their_mean_size": 22.8}}}, {"quantity": "the threshold at 0 K of dissociative ionisation, in eV", "methods_and_checks": ["A threshold is the least energy that an electron has to bring for the parts at rest, with no barrier or resonance calculated, and a negative one means that the step gives out energy. Single points in PySCF, in a triple-zeta basis with diffuse functions (quadruple zeta for CCSD(T)), on ωB97X-D3(BJ) structures, with a shared spin–orbit shift and, unless the value is vertical, zero-point energy. A member may never have been made. Each ion has the lowest form that any start reached. Other isomers weren't searched for, and may lie lower. The check that follows covers only the members that are marked as within it. On 16 measured thresholds of dissociative ionisation (of halomethanes, three hydrides and three carbonyls), ωB97M-V is off by a mean of 0.25 eV (2.1%), which passes the limit of 3% that was set beforehand, as do its trends."], "members": [{"member": "e⁻ + MoH(CO) → Mo(CO)⁺ + H + 2 e⁻", "ωB97M-V": 9.06, "PBE0-D3(BJ)": 9.14, "r²SCAN-D4": 9.34, "B2GP-PLYP-D3(BJ)": 9.03, "CCSD(T)": 9.14}, {"member": "e⁻ + MnH(CO) → Mn(CO)⁺ + H + 2 e⁻", "note": "In the reference determinant of CCSD(T), MnH(CO) is a mixture of spins (⟨S²⟩ is 6.69, against 6.00 for a pure quintet), which makes CCSD(T) and B2GP-PLYP-D3(BJ) less sure.", "ωB97M-V": 9.26, "PBE0-D3(BJ)": 9.21, "r²SCAN-D4": 9.56, "B2GP-PLYP-D3(BJ)": 8.71, "CCSD(T)": 8.97}, {"member": "e⁻ + FeH(CO) → Fe(CO)⁺ + H + 2 e⁻", "note": "In the reference determinant of B2GP-PLYP-D3(BJ), FeH(CO) is a mixture of spins (⟨S²⟩ is 4.07, against 3.75 for a pure quartet), which makes B2GP-PLYP-D3(BJ) less sure.", "ωB97M-V": 9.58, "PBE0-D3(BJ)": 9.76, "r²SCAN-D4": 10.17, "B2GP-PLYP-D3(BJ)": 9.75, "CCSD(T)": 9.92}, {"member": "e⁻ + RuH(CO) → Ru(CO)⁺ + H + 2 e⁻", "ωB97M-V": 10.19, "PBE0-D3(BJ)": 10.3, "r²SCAN-D4": 10.63, "B2GP-PLYP-D3(BJ)": 10.41, "CCSD(T)": 10.41}, {"member": "e⁻ + CoH(CO) → Co(CO)⁺ + H + 2 e⁻", "ωB97M-V": 9.68, "PBE0-D3(BJ)": 9.78, "r²SCAN-D4": 10.24, "B2GP-PLYP-D3(BJ)": 9.85, "CCSD(T)": 9.9}, {"member": "e⁻ + RhH(CO) → Rh(CO)⁺ + H + 2 e⁻", "note": "ωB97M-V is 0.42 eV from CCSD(T) for this value, so the main value is unsure. CCSD(T) is unsure, since its triples move it by 0.60 eV for this value.", "ωB97M-V": 10.32, "PBE0-D3(BJ)": 10.5, "r²SCAN-D4": 10.86, "B2GP-PLYP-D3(BJ)": 10.7, "CCSD(T)": 10.74}, {"member": "e⁻ + IrH(CO) → Ir(CO)⁺ + H + 2 e⁻", "note": "ωB97M-V is 0.44 eV from CCSD(T) for this value, so the main value is unsure. The spin–orbit shift, which is only rough for a transition metal's ions, is 0.34 eV for this value.", "ωB97M-V": 11.04, "PBE0-D3(BJ)": 11.26, "r²SCAN-D4": 11.53, "B2GP-PLYP-D3(BJ)": 11.46, "CCSD(T)": 11.49}, {"member": "e⁻ + BH(CO) → B(CO)⁺ + H + 2 e⁻", "ωB97M-V": 12.92, "PBE0-D3(BJ)": 13.55, "r²SCAN-D4": 13.82, "B2GP-PLYP-D3(BJ)": 13.03, "CCSD(T)": 12.58}], "agreement": {"margin": 0.05, "all methods": {"on_each_member's_sign": {"agree": 8, "disagree": 0}, "on_each_pair's_order": {"agree": 26, "disagree": 1, "too_close_to_tell": 1}}, "PBE0-D3(BJ) against ωB97M-V": {"on_each_member's_sign": {"agree": 8, "disagree": 0}, "on_each_pair's_order": {"agree": 27, "disagree": 0, "too_close_to_tell": 1}, "mean_difference": 0.181, "mean_absolute_difference_as_percent_of_the_mean_size": 1.9, "mean_absolute_difference_in_changes_between_members_as_percent_of_their_mean_size": 14.9}, "r²SCAN-D4 against ωB97M-V": {"on_each_member's_sign": {"agree": 8, "disagree": 0}, "on_each_pair's_order": {"agree": 28, "disagree": 0}, "mean_difference": 0.513, "mean_absolute_difference_as_percent_of_the_mean_size": 5.0, "mean_absolute_difference_in_changes_between_members_as_percent_of_their_mean_size": 16.0}, "B2GP-PLYP-D3(BJ) against ωB97M-V": {"on_each_member's_sign": {"agree": 8, "disagree": 0}, "on_each_pair's_order": {"agree": 27, "disagree": 1}, "mean_difference": 0.111, "mean_absolute_difference_as_percent_of_the_mean_size": 2.5, "mean_absolute_difference_in_changes_between_members_as_percent_of_their_mean_size": 23.7}, "CCSD(T) against ωB97M-V": {"on_each_member's_sign": {"agree": 8, "disagree": 0}, "on_each_pair's_order": {"agree": 26, "disagree": 1, "too_close_to_tell": 1}, "mean_difference": 0.138, "mean_absolute_difference_as_percent_of_the_mean_size": 2.9, "mean_absolute_difference_in_changes_between_members_as_percent_of_their_mean_size": 25.5}}}, {"quantity": "the threshold at 0 K of dissociative attachment, with the electron on what remains, in eV", "methods_and_checks": ["A threshold is the least energy that an electron has to bring for the parts at rest, with no barrier or resonance calculated, and a negative one means that the step gives out energy. Single points in PySCF, in a triple-zeta basis with diffuse functions (quadruple zeta for CCSD(T)), on ωB97X-D3(BJ) structures, with a shared spin–orbit shift and, unless the value is vertical, zero-point energy. A member may never have been made. Each ion has the lowest form that any start reached. Other isomers weren't searched for, and may lie lower. Thresholds of attachment aren't checked against measurements."], "members": [{"member": "e⁻ + MoH(CO) → Mo(CO)⁻ + H", "note": "The methods disagree on the spin of Mo(CO)⁻: the doublet is lower in B2GP-PLYP-D3(BJ), by up to 0.11 eV. The relaxed Mo(CO)⁻ is taken as the quartet in every method. In ωB97M-V, Mo(CO)⁻ is a mixture of spins (⟨S²⟩ is 4.20, against 3.75 for a pure quartet), and no energy is corrected for that.", "ωB97M-V": 2.06, "PBE0-D3(BJ)": 1.93, "r²SCAN-D4": 1.94, "B2GP-PLYP-D3(BJ)": 2.03, "CCSD(T)": 1.83}, {"member": "e⁻ + MnH(CO) → Mn(CO)⁻ (rearranged) + H", "note": "Mn(CO)⁻ has 1 new Mn–C contact at a bonding distance (2.06 Å). So this value isn't comparable with an intact ion's. In the reference determinant of CCSD(T), MnH(CO) is a mixture of spins (⟨S²⟩ is 6.69, against 6.00 for a pure quintet), which makes CCSD(T) and B2GP-PLYP-D3(BJ) less sure. In ωB97M-V, Mn(CO)⁻ is a mixture of spins (⟨S²⟩ is 6.78, against 6.00 for a pure quintet), and no energy is corrected for that.", "ωB97M-V": 1.99, "PBE0-D3(BJ)": 2.05, "r²SCAN-D4": 2.18, "B2GP-PLYP-D3(BJ)": 1.87, "CCSD(T)": 1.91}, {"member": "e⁻ + FeH(CO) → Fe(CO)⁻ + H", "note": "In the reference determinant of B2GP-PLYP-D3(BJ), FeH(CO) is a mixture of spins (⟨S²⟩ is 4.07, against 3.75 for a pure quartet), which makes B2GP-PLYP-D3(BJ) less sure. In ωB97M-V, Fe(CO)⁻ is a mixture of spins (⟨S²⟩ is 4.17, against 3.75 for a pure quartet), and no energy is corrected for that.", "ωB97M-V": 2.31, "PBE0-D3(BJ)": 2.21, "r²SCAN-D4": 2.22, "B2GP-PLYP-D3(BJ)": 2.42, "CCSD(T)": 2.03}, {"member": "e⁻ + RuH(CO) → Ru(CO)⁻ + H", "note": "In the reference determinant of CCSD(T), Ru(CO)⁻ is a mixture of spins (⟨S²⟩ is 1.14, against 0.75 for a pure doublet), which makes CCSD(T) and B2GP-PLYP-D3(BJ) less sure.", "ωB97M-V": 1.88, "PBE0-D3(BJ)": 1.68, "r²SCAN-D4": 1.64, "B2GP-PLYP-D3(BJ)": 1.66, "CCSD(T)": 1.54}, {"member": "e⁻ + CoH(CO) → Co(CO)⁻ + H", "note": "ωB97M-V is 0.46 eV from CCSD(T) for this value, so the main value is unsure. In ωB97M-V, Co(CO)⁻ is a mixture of spins (⟨S²⟩ is 2.25, against 2.00 for a pure triplet), and no energy is corrected for that.", "ωB97M-V": 2.45, "PBE0-D3(BJ)": 2.18, "r²SCAN-D4": 1.97, "B2GP-PLYP-D3(BJ)": 2.39, "CCSD(T)": 1.99}, {"member": "e⁻ + RhH(CO) → Rh(CO)⁻ + H", "note": "ωB97M-V is 0.37 eV from CCSD(T) for this value, so the main value is unsure.", "ωB97M-V": 1.79, "PBE0-D3(BJ)": 1.53, "r²SCAN-D4": 1.51, "B2GP-PLYP-D3(BJ)": 1.15, "CCSD(T)": 1.42}, {"member": "e⁻ + IrH(CO) → Ir(CO)⁻ + H", "note": "ωB97M-V is 0.37 eV from CCSD(T) for this value, so the main value is unsure.", "ωB97M-V": 1.74, "PBE0-D3(BJ)": 1.5, "r²SCAN-D4": 1.52, "B2GP-PLYP-D3(BJ)": 1.22, "CCSD(T)": 1.37}, {"member": "e⁻ + BH(CO) → B(CO)⁻ + H", "ωB97M-V": 2.64, "PBE0-D3(BJ)": 2.69, "r²SCAN-D4": 2.73, "B2GP-PLYP-D3(BJ)": 2.69, "CCSD(T)": 2.57}], "agreement": {"margin": 0.05, "all methods": {"on_each_member's_sign": {"agree": 8, "disagree": 0}, "on_each_pair's_order": {"agree": 22, "disagree": 3, "too_close_to_tell": 3}}, "PBE0-D3(BJ) against ωB97M-V": {"on_each_member's_sign": {"agree": 8, "disagree": 0}, "on_each_pair's_order": {"agree": 25, "disagree": 1, "too_close_to_tell": 2}, "mean_difference": -0.136, "mean_absolute_difference_as_percent_of_the_mean_size": 7.8, "mean_absolute_difference_in_changes_between_members_as_percent_of_their_mean_size": 39.7}, "r²SCAN-D4 against ωB97M-V": {"on_each_member's_sign": {"agree": 8, "disagree": 0}, "on_each_pair's_order": {"agree": 22, "disagree": 3, "too_close_to_tell": 3}, "mean_difference": -0.144, "mean_absolute_difference_as_percent_of_the_mean_size": 10.1, "mean_absolute_difference_in_changes_between_members_as_percent_of_their_mean_size": 64.7}, "B2GP-PLYP-D3(BJ) against ωB97M-V": {"on_each_member's_sign": {"agree": 8, "disagree": 0}, "on_each_pair's_order": {"agree": 26, "disagree": 0, "too_close_to_tell": 2}, "mean_difference": -0.179, "mean_absolute_difference_as_percent_of_the_mean_size": 10.4, "mean_absolute_difference_in_changes_between_members_as_percent_of_their_mean_size": 79.7}, "CCSD(T) against ωB97M-V": {"on_each_member's_sign": {"agree": 8, "disagree": 0}, "on_each_pair's_order": {"agree": 25, "disagree": 1, "too_close_to_tell": 2}, "mean_difference": -0.275, "mean_absolute_difference_as_percent_of_the_mean_size": 13.0, "mean_absolute_difference_in_changes_between_members_as_percent_of_their_mean_size": 42.5}}}]}